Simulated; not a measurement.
{"formula": "Ta4Nb5", "space_group": "I4/mmm", "property": "relaxed structure and formation energy", "method": {"name": "r²SCAN", "program": "dft", "known_error": "On alloys and other crystals with few anions or none in our tests, it missed measured formation enthalpies by 0.05 eV per atom and volumes by 1.5% on average. Its competing phases and elements may have used any of our builds. Put on one zero, their energies agreed within 0.13 meV per atom in nine of ten, but about one magnetic run in fifty ended in another state."}, "notes": ["A learned potential took the relaxation's first steps, and DFT finished it. No distortion of lower symmetry was looked for, except any that an order of spins or orbitals brings, so the crystal may be unstable against one.", "The values with spin–orbit coupling rest on a further run, with no atom moved. All the others leave it out.", "The hull is built from a list of measured and predicted phases of these elements, in the same method. Most of those were relaxed by a learned potential and then loosely by DFT, which in a few left the potential's cell as it was.", "In our tests the cohesive energies of 22 transition metals missed by 0.4 eV per atom on average, and a compound carries its elements' errors in proportion.", "The states at the Fermi level are averaged over about 0.1 eV.", "A label such as Nb1 counts that element's sites, in the structure's order.", "The formation energy is relative to bcc Ta and bcc Nb."], "caution": "Some of these results are doubtful; see the notes after them.", "structure": {"cell": {"a": 9.91, "c": 3.303}, "sites": [["Ta", "8h", 0.3343, 0.3343, 0], ["Nb", "2a", 0, 0, 0], ["Nb", "8i", 0.3343, 0, 0]], "relaxed_in": "r²SCAN", "before_relaxation": {"source": "a calculated one from the Alexandria database", "space_group": "I4/mmm", "cell": {"a": 9.95, "c": 3.307}, "sites": [["Ta", "8h", 0.3341, 0.3341, 0], ["Nb", "2a", 0, 0, 0], ["Nb", "8i", 0.334, 0, 0]]}}, "values": {"formation_energy_eV_per_atom": -0.003, "energy_above_hull_meV_per_atom": 3, "cohesive_energy_eV_per_atom": 7.11, "band_gap_eV": 0.0, "states_at_fermi_level_per_eV_per_atom": 1.28, "unenhanced_sommerfeld_coefficient_mJ_per_K2_per_mol_of_atoms": 3.02, "density_g_per_cm3": 12.17, "volume_Å3_per_atom": 18.02, "magnetic_order": "none", "formation_energy_with_spin_orbit_eV_per_atom": -0.005, "band_gap_with_spin_orbit_eV": 0.0, "states_at_fermi_level_with_spin_orbit_per_eV_per_atom": 1.3, "dimensions_of_bonding": 3, "is_polar": false, "nearest_neighbours_Å": {"Nb–Nb": 2.85, "Ta–Nb": 2.85}, "neighbours": {"Ta": "8 Nb (2 at 2.85, 4 at 2.87 and 2 at 3.31 Å) and 6 Ta (2 at 2.88, 2 at 3.28 and 2 at 3.30 Å)", "Nb1": "8 Ta at 2.85 Å and 6 Nb (2 at 3.30 and 4 at 3.31 Å)", "Nb2": "8 Nb (4 at 2.85 and 4 at 3.28 to 3.31 Å) and 6 Ta (4 at 2.87 and 2 at 3.31 Å)"}, "lowest_mixture_of_other_formulas": [{"formula": "Ta2Nb3", "space_group": "C2/m", "share_of_atoms": 0.926, "formation_energy_eV_per_atom": -0.005, "structure_is_by_analogy": true}, {"formula": "Ta", "space_group": "P-42_1m", "share_of_atoms": 0.074, "formation_energy_eV_per_atom": -0.01, "lies_below_the_elements_reference": true, "structure_is_from": "the Materials Project"}], "energy_above_that_mixture_meV_per_atom": 3}, "notes_on_the_results": {"notes": ["Another structure of this formula, one built by analogy with a form of Ta₄Nb₂W₃, in space group P-3m1, lies 3 meV per atom above the crystal, which counts as a tie, and has nearly the same volume.", "No lower state came from starting with parallel or opposed spins."]}, "run_times": {"relaxation_and_ground_state": ["The learned potential PET-MAD, first guess at the structure, which DFT may not use (9 atoms): 9 s on 4 vCPUs (AMD EPYC).", "r²SCAN single point, 19 runs: from 5 s (9 atoms, 192 k-points, light settings) to 57 s (18 atoms, 96 k-points, spin-polarised, light settings) on 4 vCPUs, summing to 6.8 min.", "r²SCAN relaxation (9 atoms, 375 k-points, 6 steps): 14 s on 4 vCPUs (Intel Xeon 6975P-C).", "r²SCAN single point with band energies (9 atoms, 375 k-points, bands at 134 k-points): 14 s on 4 vCPUs (Intel Xeon 6975P-C).", "r²SCAN single point with density of states (9 atoms, 135 k-points, 1,080-point k-mesh for the density of states): 28 s on 4 vCPUs (Intel Xeon Platinum 8223CL).", "r²SCAN+SOC single point with density of states (9 atoms, 135 k-points, 1,080-point k-mesh for the density of states): 46 s on 4 vCPUs (Intel Xeon Platinum 8488C).", "Together these used 35 vCPU-minutes."]}}